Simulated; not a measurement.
{"formula": "NH4CdPO4·H2O", "space_group": "Pnma", "property": "relaxed structure and formation energy", "method": {"name": "r²SCAN+rVV10", "program": "dft", "known_error": "On layered crystals in our tests, it missed measured formation enthalpies by 0.08 eV per atom and volumes by 1.9% on average. Its competing phases and elements may have used one too. Put on one zero, their energies agreed within 0.13 meV per atom in nine of ten, but about one magnetic run in fifty ended in another state."}, "notes": ["A learned potential took the relaxation's first steps, and DFT finished it. No distortion of lower symmetry was looked for, except any that an order of spins or orbitals brings, so the crystal may be unstable against one.", "The hull is built from a list of measured and predicted phases of these elements, in the same method. Most of those were relaxed by a learned potential and then loosely by DFT, which in a few left the potential's cell as it was.", "The formation energy leaves out zero-point energy, which matters with so much hydrogen, and in our tests those of compounds rich in N–H bonds lay 0.06 to 0.19 eV per atom below their measured enthalpies.", "A label such as H1 counts that element's sites, in the structure's order.", "Our list of phases has no other structure of this formula, so none was compared.", "The gap in r²SCAN+rVV10 is typically 20 to 30% too narrow, by our tests."], "structure": {"cell": {"a": 17.821, "b": 5.782, "c": 4.915}, "sites": [["N", "4c", 0.0131, 0.25, 0.247], ["H", "4c", 0.4816, 0.25, 0.0735], ["H", "4c", 0.4791, 0.25, 0.4261], ["H", "8d", 0.0456, 0.1034, 0.2451], ["H", "8d", 0.1479, 0.1161, 0.8212], ["Cd", "4c", 0.235, 0.25, 0.3682], ["P", "4c", 0.3547, 0.25, 0.79], ["O", "4c", 0.1412, 0.25, 0.7015], ["O", "4c", 0.335, 0.25, 0.0905], ["O", "4c", 0.4404, 0.25, 0.7521], ["O", "8d", 0.1796, 0.5356, 0.141]], "relaxed_in": "r²SCAN+rVV10", "before_relaxation": {"source": "a calculated one from the Materials Project", "space_group": "Pnma", "cell": {"a": 18.317, "b": 5.88, "c": 4.995}, "sites": [["N", "4c", 0.0089, 0.25, 0.2365], ["H", "4c", 0.4761, 0.25, 0.0909], ["H", "4c", 0.4773, 0.25, 0.4417], ["H", "8d", 0.0409, 0.105, 0.2406], ["H", "8d", 0.1501, 0.1169, 0.8174], ["Cd", "4c", 0.2347, 0.25, 0.3599], ["P", "4c", 0.3536, 0.25, 0.7836], ["O", "4c", 0.1433, 0.25, 0.6983], ["O", "4c", 0.3328, 0.25, 0.08], ["O", "4c", 0.4382, 0.25, 0.7534], ["O", "8d", 0.1795, 0.5372, 0.1327]]}}, "values": {"formation_energy_eV_per_atom": -1.342, "energy_above_hull_meV_per_atom": 0, "cohesive_energy_eV_per_atom": 4.05, "band_gap_eV": 4.03, "gap_is_direct": false, "least_direct_gap_eV": 4.05, "density_g_per_cm3": 3.19, "volume_Å3_per_atom": 9.04, "magnetic_order": "none", "dimensions_of_bonding": 2, "is_polar": false, "nearest_neighbours_Å": {"H–O": 0.98, "N–H": 1.03, "P–O": 1.52, "Cd–O": 2.22}, "neighbours": {"N": "4 H (2 at 1.03, 1 at 1.04 and 1 at 1.05 Å)", "H1 and H2": "1 N at 1.04 to 1.05 Å, facing 1 O at 1.74 Å (N–H···O 168 to 173°)", "H3": "1 N at 1.03 Å, facing 1 O at 2.06 Å (N–H···O 153°)", "H4": "1 O at 0.98 Å, facing 1 O at 1.89 Å (O–H···O 155°)", "Cd": "6 O at 2.22 to 2.38 Å [CdO₆ octahedron, angles 63 to 100°]", "P": "4 O (1 at 1.52, 1 at 1.54 and 2 at 1.56 Å)", "O1": "2 H at 0.98 Å (104° apart) and 1 Cd at 2.34 Å", "O2": "1 P at 1.52 Å and 1 Cd at 2.24 Å (P–O–Cd 141°)", "O3": "1 P at 1.54 Å", "O4": "1 P at 1.56 Å and 2 Cd at 2.22 and 2.38 Å"}, "shortest_distances_of_other_pairs_Å": {"Cd–Cd": 3.83}, "lowest_mixture_of_other_formulas": [{"formula": "(NH4)7(HPO4)2(PO4)", "space_group": "P2_1", "share_of_atoms": 0.531, "formation_energy_eV_per_atom": -1.047, "structure_is_from": "the Materials Project"}, {"formula": "Cd5(PO4)3(OH)", "space_group": "P6_3", "share_of_atoms": 0.299, "formation_energy_eV_per_atom": -2.005, "structure_is_by_analogy": true}, {"formula": "H2O", "space_group": "R-3", "share_of_atoms": 0.153, "formation_energy_eV_per_atom": -1.067, "structure_is_from": "the Materials Project"}, {"formula": "Cd(OH)2", "space_group": "Cm", "share_of_atoms": 0.017, "formation_energy_eV_per_atom": -1.19, "structure_is_from": "the Materials Project"}], "energy_above_that_mixture_meV_per_atom": -3}, "measured": ["Measured on NH4CdPO4(H2O) (orthorhombic): density 3.11 g/cm³."], "notes_on_the_results": {"notes": ["Through its 6 O, Cd shares an edge with 1 P, and corners with 4 Cd (Cd–O–Cd 113°) and 3 P. Through its 4 O, P shares an edge with 1 Cd, and corners with 3 Cd. That count leaves out N.", "The strongest bonds, judged by their lengths, form layers and separate NH₄ groups, and the shortest contact between those is H–O at 1.74 Å. Between atoms other than H it is N–O at 2.77 Å.", "The formation energy is relative to N₂ molecules, H₂ molecules, hcp Cd, black P (measured enthalpies usually start from red P or else from white P, which lies higher) and O₂ molecules.", "The relaxed crystal is itself among the listed phases, one from the Materials Project, and the Materials Project or the COD lists a sample in its space group.", "No moments survive from a start with parallel spins.", "The band gap is indirect, from a point near k = (0, 0, 0.25) to Γ. The least direct gap lies at Γ. Here k is in the reciprocal axes of the conventional cell."]}, "run_times": {"relaxation_and_ground_state": ["The learned potential PET-MAD, first guess at the structure, which DFT may not use (56 atoms): 21 s on 4 vCPUs (AMD EPYC).", "r²SCAN+rVV10 single point (56 atoms, 18 k-points, spin-polarised): 15 s on 16 vCPUs (AMD EPYC).", "r²SCAN+rVV10 relaxation, 2 runs (56 atoms): 22 s (100 k-points, 2 steps) and 23 s (18 k-points, 10 steps) on 16 vCPUs (AMD EPYC).", "r²SCAN+rVV10 single point with band energies, 2 runs (56 atoms, 18 k-points): 14 s (bands at 12 k-points) and 21 s (bands at 43 k-points) on 16 vCPUs (AMD EPYC).", "Together these used 27 vCPU-minutes."]}}